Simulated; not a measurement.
{"formula": "MnSnRuO6", "space_group": "P4_2nm", "property": "magnetocrystalline anisotropy and orbital moments", "method": {"name": "r²SCAN with spin–orbit coupling, in the projected form, by second variation, and then self-consistently, without the spins' canting", "program": "dft", "known_error": "Our tests hardly cover such a crystal, and so don't give its error. r²SCAN has no unique form for spins that can tilt. On 60 random magnets with small cells, in the DFT code but with older PAW data and coarser k-meshes, the spin–orbit part in its multicollinear form, which we trust less, differed from the projected form's by a median of 21%, and had the other sign for 6."}, "notes": ["With 4d and 5d ions we have set three insulators against measurements, whose sizes are uncertain by a factor of two or three. For SrRu₂O₆ and NaOsO₃ r²SCAN gave the measured easy axis, but a smaller size, by up to about five times, or fifteen with canting left out. For (NH₄)₂ReF₆, with rubidium standing in for its ammonium, it gave about twice the size that a powder's susceptibility suggests, and the other sign.", "The anisotropy is for 0 K, and includes the dipolar energy. We haven't tested the orbital moments against measurements.", "An element's sites are numbered as they come in the structure.", "The remaining notes are on the crystal's structure and ground state.", "The magnetic orders were compared without spin–orbit coupling, which is strong on Ru, and can change which is lowest.", "r²SCAN+U can choose the wrong magnetic order, or give one to a crystal that really has none."], "caution": "The crystal's structure or ground state is in some doubt; see the notes after the results.", "values": {"anisotropy_constant_MJ_per_m3": 3.56, "anisotropy_energy_meV_per_magnetic_atom": 1.1, "easy_axis": "c", "direction_is_clear_of_the_known_error": null, "spin_magnetisation_T": 0.12, "orbital_moments_μB": {"spins along c": {"Mn": -0.014, "Ru": 0.034, "O1": 0.004, "O2": 0.002, "O3": 0.005}, "spins along a": {"Mn": -0.014, "Ru": 0.009, "O1": 0.002, "O2": 0.004, "O3": 0.0}}}, "structure": {"cell": {"a": 4.574, "c": 9.219}, "sites": [["Mn", "2a", 0, 0, 0], ["Sn", "2a", 0, 0, 0.3329], ["Ru", "2a", 0, 0, 0.6663], ["O", "4c", 0.1839, 0.1839, 0.8387], ["O", "4c", 0.2007, 0.2007, 0.5031], ["O", "4c", 0.1961, 0.1961, 0.1583]], "relaxed_in": "r²SCAN+U (U = 1.7 eV on Mn)", "starting_structure": "a calculated one from the Alexandria database"}, "ground_state": {"method": "r²SCAN+U", "program": "dft", "energy_above_hull_meV_per_atom": 46, "magnetic_order": "ferrimagnetic"}, "notes_on_the_results": {"notes": ["In the calculated order, spins are opposed in all of the Mn–Ru pairs at 3.08 Å and in all at 3.58 Å. The real crystal's pattern can be another.", "These values may be far off, even in sign, since it is an insulator whose Ru has 3 of one spin's d orbitals, and 1 of the other's, over 80% full. If its 4d or 5d ion has four d electrons, as its orbitals' occupations suggest, spin–orbit coupling may really cancel the moment.", "Spin–orbit coupling is added to the collinear state by second variation, and then self-consistently. In r²SCAN the spin moments within atomic spheres are Mn 2.57, Ru −1.13, O1 −0.06, O2 −0.07, O3 −0.06 μB. This calculation leaves out the U, so its moments and gap differ from the ground state's. The magnetic atoms are taken to be those of Mn and Ru. Without spin–orbit coupling, and on a rough k-mesh, the gap is about 0.4 eV. With the coupling, the narrowest in the self-consistent runs is 0.29 eV.", "The easy axis comes out as c. Spins at right angles to it, along a, cost 1.07 meV per magnetic atom more, so K = 3.56 MJ/m³, to within about 0.01 from the k-points and their smearing.", "In meV per magnetic atom, the energy along a less that along c is made of +1.09 from spin–orbit coupling in second variation, −0.01 from making it self-consistent and −0.01 from the dipolar fields between the atoms (without a sample's shape). Half the change in each element's spin–orbit energy is Mn −0.07, Sn −0.02, Ru +1.22, O +0.00. That splits what two elements cause together equally between them, and would add up to the first part if second order were exact.", "Orbital moments are means over a site's atoms, projected on orthogonalised (Löwdin) atomic orbitals, in second variation, and positive where parallel to the atom's spin.", "The anisotropy field 2|K|/M would be 74.1 T and the hardness 17.51, but no field, magnetic hardness or energy product is given as a value where μ₀M is under 0.2 T.", "The dipolar part is summed over the spin density of the run without spin–orbit coupling. It leaves out each atom's field on itself, taking an atom to be all the points that lie nearest to it.", "In its projected form, r²SCAN sees the spin density only along the direction that is being tested, so a tilt of the spins away from that direction has no exchange field. Symmetry lets the spins cant when they lie along some of these directions. The projected form leaves out the energy of that canting, which can exceed the whole anisotropy, and reverse its sign. Second variation in the multicollinear form, which includes canting but can also give an ion a false anisotropy, above all one of spin ½, would make the whole energy along a less that along c +0.82 meV per magnetic atom, in place of +1.07.", "The finest k-mesh has 576 points, with a smearing of 0.05 eV. The directions are compared by their free energies at that smearing. The PAW data and the cutoff, of 594 eV, are the defaults of the DFT code.", "The remaining notes are on the crystal's structure and ground state.", "The crystal has moments on Ru, which has no U, and in our tests on such compounds so narrow a gap in r²SCAN+U was typically a seventh of HSE06's."]}, "run_times": {"this_property": ["r²SCAN single point (18 atoms, 72 k-points, spin-polarised): 6 s on 16 vCPUs (Intel Xeon).", "NumPy and SciPy, dipolar sum over the spin density: 4 s on 16 vCPUs (Intel Xeon).", "r²SCAN single point with force-theorem magnetic anisotropy, continued from the converged state (18 atoms, 72 k-points, 576-point k-mesh for the non-self-consistent bands, spin-polarised): 39 s on 16 vCPUs (Intel Xeon).", "r²SCAN+SOC single point, 2 runs (18 atoms, 576 k-points, non-collinear): 53 s to 2.1 min each on 16 vCPUs (Intel Xeon).", "r²SCAN single point with force-theorem magnetic anisotropy (18 atoms, 72 k-points, 576-point k-mesh for the non-self-consistent bands, spin-polarised): 50 s on 16 vCPUs (Intel Xeon).", "Together these used 74 vCPU-minutes."]}}